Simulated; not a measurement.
{"film": "amorphous Na₂Si₂O₅", "guest": "Cu", "method": "Plane-wave PAW DFT in our DFT code, at Γ, in fixed periodic cells with one added atom of the guest. Many starts were proposed by a learned potential, and r²SCAN found every structure here, with a cutoff of 330 eV, coarse grids and a held total spin. Energies are single points at those structures, with a free spin and the program's search for lower electronic states, in r²SCAN, r²SCAN+rVV10 and PBEsol at 570 eV, and in HSE06 and DD-PBE0 at 510 eV. (The cutoffs are smooth, and the program's warnings quote their upper ends, 10% higher.) Another method may prefer another site, spin or path than r²SCAN's. DD-PBE0 is PBE0 with 1/ε∞ of exact exchange, here 0.44. A full shell with a wide gap was tested for a magnetic state only in r²SCAN. There is no spin–orbit coupling, and no thermal or zero-point term. A cell's highest filled and lowest empty Kohn–Sham levels are given where they lie at the guest, shifted for its images, which can put them outside the gap.", "cells": "The film is modelled by 6 periodic cells, with no surface, which were chosen from 8 for a low energy, a wide gap and few dangling bonds. First the learned potential PET-MAD-S 1.6 quenched them from the melt at a median rate of about 70 K/ps, with springs to keep hot anions from pairing. r²SCAN, in an earlier build of our DFT code, then aged each by keeping whichever of over 100 local disturbances lowered it, and r²SCAN+rVV10 relaxed it to zero stress. This record uses 2 of them.", "check_against_measurements": "We found no measured energy of solution or charge level to check these against. Ten ions' bonds in silica, two silicate glasses and As₂Se₃ were a mean of 3.7% from those in X-ray absorption, and mostly too long, which missed our mark of 3%. The measured ions have compensating charges nearby, which these lack, and six are in a glass of another composition.", "known_errors": "Cells scatter by a median 0.14 eV, and in 10 trials another seed's first search moved the stablest energy by a mean of 0.15 eV (each about 6% of a typical one), and at worst by 0.65 eV. In cells four times as large, 9 energies at charge +1 moved by a mean of 0.02 eV (about 1%), 16 at +2 by 0.10 eV (2%), and 10 at higher charges by 0.25 eV (5%), and at worst by 0.53 eV. About a tenth of charged sites have a potential that is centred away from the guest, and can be further off. VASP's r²SCAN, at the same structures, differed from 21 energies of solution by a mean of 0.04 eV (1.5%). A search twice as hard found a site over 0.1 eV lower for 16 of 81 charges, and ended that much higher for 3. Real films have rarer and deeper sites, and other defects, than a few small cells do, and their density may differ.", "film_alone": {"atoms_in_a_cell": {"Na": 24, "O": 60, "Si": 24}, "density_g_per_cm3": 2.49, "r²SCAN_permittivity_at_Γ_as_a_median_of_three_cells": {"static": 5.92, "optical": 2.27}, "gap_at_Γ_eV": {"r²SCAN": 4.28, "r²SCAN+rVV10": 4.16, "PBEsol": 3.69, "HSE06": 5.36, "DD-PBE0": 8.0}}, "definitions": "An energy of solution is that of moving one atom from its own crystal (fcc Cu, relaxed in each semilocal method on a dense mesh), or from the vacuum, to the lowest site found in a cell. Any electrons go to or from the middle of that method's gap. A real contact sets another Fermi level, and each eV higher adds the charge × 1 eV, so a negative energy needn't mean that the metal dissolves. A charge is the whole cell's, and needn't be the guest's oxidation state. Its images are corrected by Kumagai and Oba's scheme. Charges from −1 to +2 were tried. A learned potential relaxed over 100 starts in a cell, in its voids and its bonds, and at each charge r²SCAN relaxed the lowest few and some others. In cell 1 r²SCAN also started from low sites found there for Ru, W and Ir. In cell 2 r²SCAN also started from low sites found there for Zn, Co and Mg. The guest replaces no atom, so a slow reaction with the film could end lower. A charge has values only if r²SCAN leaves no loose electron, hole or spin in the film in at least half of the cells, though the film's own bonds may take up or give a pair of electrons. A level under 0 or over the gap lies in a band. Two of the film's atoms count as bonded up to 0.33 Å over their covalent radii's sum, unless both are Si, Ge, B or P and they share two or more N, O or C neighbours. A bond is listed as broken or made only if their distance also changes by over 0.5 Å, and a metal's contacts with metals, Si or Ge aren't listed.", "references'_moments_μB": {"the_free_atom": 1.0}, "methods_agree_on": {"the_stablest_charge": false, "the_sign_from_its_crystal": true, "the_sign_from_the_free_atom": true}, "doubts": ["Some of these results are doubtful; see the notes after them."], "notes_on_the_results": {"doubts": ["At charge 0 in cell 2, in r²SCAN, r²SCAN+rVV10, PBEsol, HSE06 and DD-PBE0, an electron lies in the film, away from the guest.", "At charge 0 in cell 2, the program questions the state or energy in HSE06 and DD-PBE0 (gap_may_close).", "At charge 0, the cells' sites rank quite differently in DD-PBE0 than in r²SCAN, so the mean there is probably too high, and its levels unsure."]}, "run_times": ["the guest's starting places, by geometry alone, 2 runs: 10 s each on 4 vCPUs (AMD EPYC).", "relaxations with a learned potential, and not DFT, 16 runs (109 atoms): 6 to 45 s each on one shared H100.", "relaxations at each charge, in r²SCAN at the searches' cutoff, in our DFT code, 2 runs (109 atoms): 86 to 95 s each on one H200.", "relaxations at each charge, in r²SCAN at the searches' cutoff, in our DFT code, 9 runs (109 atoms): 68 to 763 s each on 4 vCPUs (AMD EPYC, Intel Xeon).", "relaxations of the film with the guest taken out, in r²SCAN at the searches' cutoff, in our DFT code, 5 runs (108 atoms): 186 to 549 s each on 4 vCPUs (AMD EPYC, Intel Xeon).", "single points in r²SCAN, with the search for lower states, in our DFT code, 5 runs (108 atoms): 57 to 259 s each on 8 vCPUs (AMD EPYC 9755).", "single points in r²SCAN, then r²SCAN+rVV10, then PBEsol, with the search for lower states, in our DFT code, 10 runs (108 to 109 atoms): 43 to 253 s each on 8 vCPUs (AMD EPYC, AMD EPYC 9755, Intel Xeon).", "single points in HSE06, then DD-PBE0, with the search for lower states, in our DFT code, 7 runs (108 to 109 atoms): 13 to 30 s each on one H200.", "single points in HSE06, then DD-PBE0, with the search for lower states, in our DFT code, 3 runs (109 atoms): 16 to 42 s each on one H100.", "the free atom in r²SCAN, in our DFT code (1 atoms): 21 s on 8 vCPUs (AMD EPYC).", "the free atom in r²SCAN+rVV10, in our DFT code (1 atoms): 31 s on 8 vCPUs (AMD EPYC).", "the free atom in PBEsol, in our DFT code (1 atoms): 10 s on 8 vCPUs (AMD EPYC).", "the free atom in HSE06, in our DFT code (1 atoms): 35 s on 8 vCPUs (AMD EPYC).", "the free atom in DD-PBE0, in our DFT code (1 atoms): 51 s on 8 vCPUs (AMD EPYC).", "the guest's own crystal, relaxed in r²SCAN, in our DFT code (1 atoms): 8 s on 8 vCPUs (AMD EPYC).", "the guest's own crystal, relaxed in r²SCAN+rVV10, in our DFT code (1 atoms): 10 s on 8 vCPUs (AMD EPYC).", "the guest's own crystal, relaxed in PBEsol, in our DFT code (1 atoms): 7 s on 8 vCPUs (AMD EPYC)."]}